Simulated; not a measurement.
{"formula": "Cd4BeSe5", "space_group": "I-4", "property": "point defect", "of": {"defect": "Be vacancy"}, "method": {"name": "HSE06 supercell at one k-point, with the atoms held where r²SCAN+rVV10 left them after a search in PBEsol, and corrected for its size", "program": "VASP 6.6.1, with our DFT code for the band gap and the permittivities, and pydefect 0.10.1 for the correction", "known_error": "This sort of defect wasn't checked systematically, but donors' levels deeper than 0.1 eV were 0.3 eV from measured ones on average, and anion vacancies' 0.5 eV; it binds localised holes less deeply than our study in r²SCAN, by up to 2 eV in the widest gaps."}, "notes": ["Charges from +4 to −2 were calculated, in a supercell of 50 atoms whose images lie 11.0 Å apart. There, at one mean-value k-point, away from Γ, VASP relaxed 33 defect structures with PBEsol, and then, with r²SCAN+rVV10, the best at each charge that the defect held. A relaxation stops, often at its first step in the second functional, once it is predicted to gain under 4 meV more in the first or 8 meV in the second, and that gain is counted. One that runs out of steps may have up to 50 meV left. The size correction (after Kumagai and Oba) uses a static permittivity of 9.7 to 9.8 by axis.", "At a charge of 0 or above, the vacancy's holes can bond the anions around it in many ways. So further starting structures brought those anions together, or moved one towards the empty site. The most promising new structures, if any, were also relaxed in r²SCAN+rVV10, and count where it finds them clearly lower. A still lower one isn't ruled out.", "Only the nearest neighbours are listed, so longer bonds may be left out.", "The remaining notes are on the crystal's structure and ground state.", "The gap in r²SCAN+rVV10 is typically 20 to 30% too narrow, by our tests."], "caution": "Some of these results are doubtful; see the notes after them.", "structure": {"cell": {"a": 9.291, "c": 5.929}, "sites": [["Cd", "8g", 0.1036, 0.2903, 0.4995], ["Be", "2a", 0, 0, 0], ["Se", "2c", 0, 0.5, 0.25], ["Se", "8g", 0.085, 0.8198, 0.7844]], "relaxed_in": "r²SCAN+rVV10", "starting_structure": "a calculated one, made by putting other elements into a structure from the Materials Project or the Crystallography Open Database and relaxing it with the learned potential PET-OMat"}, "values": {"host_band_gap_eV": 1.97, "stable_charges": [2, 0, -2], "further_charges_may_be_stable": true, "transition_levels": [{"charges": "+2/0", "above_valence_band_eV": 0.43, "below_conduction_band_eV": 1.55}, {"charges": "0/-2", "above_valence_band_eV": 0.81, "below_conduction_band_eV": 1.17}]}, "ground_state": {"method": "r²SCAN+rVV10", "program": "our DFT code", "energy_above_hull_meV_per_atom": 15, "magnetic_order": "none"}, "notes_on_the_results": {"notes": ["VASP then ran HSE06 on five of the defect's structures and on the perfect cell, with the atoms held. Those are the states that were stable in r²SCAN or might become so, and the hybrid hasn't tested any other charge. The valence-band top is the perfect cell's highest level, moved by r²SCAN's step from its k-point to the true top, and the gap of 2.0 eV is HSE06's by our DFT code.", "As the Fermi level rises through the gap, the defect's charge goes from +2 to 0, then −2. (+2/0) lies 0.43 eV above the valence-band top and 1.55 eV below the conduction-band bottom. It takes more than one electron at once, and there the charge +1 lies at most 0.43 eV higher (which is what a free hole adds to the charge of 0), so the size of any negative U isn't known. (0/−2) lies 0.81 eV above the valence-band top and 1.17 eV below the conduction-band bottom. It takes more than one electron at once, but there the charge −1 lies 0.06 eV higher, so near that a negative U isn't shown.", "Counting from the valence-band top, the study from r²SCAN+rVV10's energies, in the same gap, has (+2/0) at 0.29 eV; (0/−1) unsettled at 0.34 eV; (−1/−2) at 0.94 eV. That study's energy at a charge of −1 isn't plain r²SCAN's, whose self-interaction tends to spread a carrier. The trapped hole's energy is taken from its orbital, as calculated in the same structure without that carrier.", "At a charge of −2, its 4 nearest Se (at first 2.25 Å away) move about 0.05 Å inwards. At a charge of 0, its 4 nearest Se (at first 2.25 Å away) move by up to 0.4 Å inwards, and two Se have formed a bond of 2.41 Å. At a charge of +2, one Se atom nearby moves 1.8 Å towards the site, and then has 2 Se at 2.38 Å.", "With self-interaction taken out, the study in r²SCAN traps a hole 0.94 eV from the valence-band top, at a charge of −1. Methods can differ by half an eV or more on such a carrier, even on one structure."]}, "run_times": {"this_property": ["Our DFT code, r²SCAN single point, 2 runs (10 atoms): 8 s (32 k-points) and 23 s (160 k-points) on 4 vCPUs (AMD EPYC).", "Our DFT code, r²SCAN single point with band energies, 2 runs (10 atoms, 32 k-points): 9 s (bands at 3 k-points) and 19 s (bands at 42 k-points) on 4 vCPUs (AMD EPYC).", "Our DFT code, HSE06 single point (10 atoms, 45 k-points): 55 s on 16 vCPUs (AMD EPYC).", "Our DFT code, r²SCAN single point with band energies (10 atoms, 5×5×5 k-mesh, bands at 4 k-points): 18 s on 4 vCPUs (AMD EPYC).", "Our DFT code, r²SCAN DFPT Γ-point phonons, permittivity and Born charges with their ground state (10 atoms, 81 k-points, 192-point k-mesh for the density and further k-points of its own for the field's response): 1.8 min on 16 vCPUs (AMD EPYC).", "pydefect, finite-size charge corrections, 43 runs: 1 to 4 s each on 4 vCPUs (AMD EPYC), summing to 1.7 min.", "Its runs, timed or not, include those on the perfect crystal, and the semilocal search for the defect's structures."]}}